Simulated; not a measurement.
{"material": "amorphous Zn₅₅Sn₂₁Ga₁₃Al₁₁ oxide", "family": "amorphous oxide semiconductors", "design": {"base": "Zn", "second": "Ga", "second_percent": 13, "third": "Sn", "third_percent": 21, "fourth": "Al", "fourth_percent": 11}, "nominal_atomic_percent": {"Al": 4.72, "Ga": 5.58, "O": 57.08, "Sn": 9.01, "Zn": 23.61}, "method": "One cell of this glass, which learned potentials quenched from the melt and DFT then relaxed. One cell's values scatter about the glass's. Springs kept the hot anions from pairing. So fast a quench leaves more disorder than a real glass has, and the composition may really crystallise or unmix. VASP then calculated the cells in r²SCAN+rVV10 at one k-point, without spin. A cell counts as relaxed if no force is over 0.15 eV/Å. A learned potential proposes how the ions follow a strain or a field, and directions in which it slides are pinned. That can leave one cell's modulus a fifth too high. The moduli are Voigt's averages, an upper bound. Neighbours are counted within 1.32 times the cation's usual distance to its three nearest anions, and their means are over the cations. The mean bond length averages each kind of bond's median. The formation energy is from the elements' crystals and molecules, whose runs had their own cutoff and k-meshes, with no correction. The electrons' responses are plain r²SCAN's. ε∞ is from our DFT code, by perturbation theory on a 3×3×3 mesh, with the cells as VASP had relaxed them. The ions' part of κ is VASP's, with Born charges from a finite field at one k-point. The spectrum is VASP's, of independent electrons on a 3×3×3 mesh, with the empty bands raised by HSE06's shift. Tauc's line is fitted where α is 30,000 to 200,000 per cm, and no gap is given where it ends well below the cells' lowest transitions. The index is at 633 nm, from our DFT code's ε∞, with that spectrum's dispersion.", "check_against_measurements": {"summary": "Against measurements on dense films and bulk glasses of oxides and oxynitrides, this method's mean error, and its root-mean-square error in a change, were: density 1% low and 5% (45 cases); Young's modulus 18% low and 21% (29 cases); index 1% high and 3% (34 cases); dielectric constant κ 3% low and 37% (76 cases); Tauc gap 13% low and 23% (31 cases, and 1 with no value). Over amorphous materials of all sorts, they were 1% high and 2% for 50 bond lengths, and 1% high and 13% for 53 coordination numbers. No formation energy or thermal conductivity was compared. Those cases had ε∞ from VASP's finite field at one k-point, so the index and κ with our DFT code's ε∞ haven't been compared with measurements.", "properties": {"density": {"bar": "met", "least_change_taken_as_resolved": "12%"}, "Young's modulus": {"bar": "missed, with an error in a change of 21% (23% among films), against a bar of 11% and 64% for predicting no change", "least_change_taken_as_resolved": "26%"}, "refractive index": {"bar": "missed, with an error in a change of 4.1% among films, against a bar of 3.5% and 19% for predicting no change", "least_change_taken_as_resolved": "7%"}, "dielectric constant κ": {"bar": "missed, with an error in a change of 37% (45% among films), against a bar of 15% and 90% for predicting no change", "least_change_taken_as_resolved": "57%"}, "mean bond length": {"bar": "missed, with an error in a change of 2.7% among films, against a bar of 2% and 22% for predicting no change", "least_change_taken_as_resolved": "4%"}, "mean coordination number": {"bar": "missed, with an error in a change of 13% (15% among films), against a bar of 10% and 69% for predicting no change", "least_change_taken_as_resolved": "17%"}}}, "atoms_in_the_cell": {"Al": 4, "Ga": 6, "O": 57, "Sn": 9, "Zn": 24}, "density_g_per_cm3": 5.668, "youngs_modulus_gpa": 114.936, "mean_coordination": 4.628, "mean_bond_length_angstrom": 1.981, "formation_energy_ev_per_atom": -1.838, "static_dielectric_constant": 13.864, "refractive_index": 2.041, "bulk_modulus_gpa": 99.981, "shear_modulus_gpa": 43.922, "electronic_dielectric_constant": 3.987, "hse06_gap_between_levels_at_gamma_ev": 2.694, "failures": [], "structure_from_the_learned_potential": {"cubic_cell_side_angstrom": 10.63, "positions_angstrom": {"Al": [[2.521, 9.194, 8.121], [5.869, 3.024, 5.635], [8.727, 6.629, 2.376], [4.823, 9.339, 10.267]], "Ga": [[4.887, 7.562, 2.541], [0.167, 5.56, 0.246], [0.017, 3.881, 8.625], [1.4, 1.234, 7.048], [6.959, 0.96, 9.086], [0.938, 3.867, 4.715]], "O": [[6.176, 3.242, 1.003], [7.916, 9.244, 4.571], [4.175, 9.725, 8.453], [6.433, 3.581, 4.031], [3.424, 10.335, 0.352], [0.583, 1.079, 0.413], [1.741, 10.29, 3.373], [8.093, 0.62, 7.605], [3.117, 7.806, 2.936], [7.105, 3.343, 6.828], [4.655, 3.971, 6.394], [1.501, 10.568, 8.584], [5.378, 1.34, 5.836], [9.559, 0.135, 2.752], [7.298, 4.836, 9.518], [4.862, 9.638, 4.113], [0.016, 10.54, 6.165], [7.265, 7.465, 9.377], [3.984, 1.777, 2.953], [9.788, 3.252, 5.142], [5.93, 8.84, 6.384], [6.739, 6.261, 7.042], [10.333, 5.976, 1.997], [5.837, 6.837, 3.971], [5.276, 8.99, 1.425], [8.486, 6.469, 4.141], [0.474, 7.857, 3.966], [8.248, 1.896, 10.026], [3.412, 6.084, 7.477], [6.468, 10.04, 9.968], [1.818, 3.028, 6.18], [9.548, 9.582, 9.415], [10.08, 3.945, 10.401], [4.357, 4.602, 9.216], [5.425, 1.891, 8.863], [0.776, 5.548, 5.605], [3.036, 2.742, 0.466], [2.809, 0.425, 6.067], [1.611, 4.713, 8.745], [9.36, 4.576, 7.567], [8.487, 8.252, 1.656], [9.977, 6.66, 9.653], [1.946, 7.883, 9.115], [10.485, 2.102, 7.995], [8.992, 2.918, 2.078], [1.986, 5.838, 0.584], [1.004, 8.316, 1.231], [8.98, 7.681, 6.777], [5.029, 6.012, 1.519], [1.218, 2.425, 3.454], [2.786, 2.079, 8.336], [2.371, 8.501, 6.445], [4.673, 7.528, 9.774], [8.047, 1.383, 5.067], [6.601, 0.585, 2.927], [7.716, 5.464, 1.537], [2.085, 4.834, 3.334]], "Sn": [[1.566, 6.624, 2.583], [8.084, 3.637, 0.449], [8.467, 6.231, 8.314], [3.086, 6.248, 9.531], [6.472, 10.601, 4.945], [8.817, 2.426, 6.737], [7.152, 7.447, 5.371], [2.321, 1.168, 10.127], [3.066, 3.98, 7.522]], "Zn": [[2.649, 3.246, 2.279], [6.269, 6.205, 0.045], [9.291, 9.613, 7.432], [9.852, 0.868, 9.702], [10.599, 9.227, 2.535], [8.009, 8.876, 10.438], [4.353, 0.921, 7.507], [2.525, 9.412, 1.85], [8.381, 3.025, 3.83], [4.722, 10.622, 2.41], [10.038, 6.778, 5.251], [0.309, 8.388, 10.037], [3.997, 9.132, 5.658], [1.306, 9.4, 5.028], [5.755, 7.876, 8.09], [4.793, 3.055, 10.33], [6.158, 5.138, 2.853], [5.793, 2.343, 2.601], [5.998, 4.54, 7.95], [7.809, 9.844, 2.445], [2.639, 1.191, 4.246], [2.048, 6.614, 6.344], [10.558, 1.761, 2.128], [9.547, 0.2, 4.638]]}}, "structure_relaxed_by_dft": {"cubic_cell_side_angstrom": 10.609, "positions_angstrom": {"Al": [[2.518, 9.159, 8.111], [5.849, 3.015, 5.614], [8.719, 6.598, 2.385], [4.824, 9.318, 10.26]], "Ga": [[4.885, 7.576, 2.578], [0.176, 5.545, 0.252], [0.016, 3.862, 8.623], [1.392, 1.213, 7.024], [6.943, 0.959, 9.062], [0.934, 3.861, 4.697]], "O": [[6.164, 3.244, 1.002], [7.919, 9.215, 4.546], [4.176, 9.697, 8.439], [6.422, 3.582, 4.024], [3.43, 10.318, 0.356], [0.585, 1.057, 0.413], [1.705, 10.294, 3.356], [8.075, 0.614, 7.577], [3.103, 7.821, 2.941], [7.08, 3.335, 6.812], [4.619, 3.947, 6.355], [1.502, 10.534, 8.566], [5.372, 1.33, 5.824], [9.518, 0.124, 2.721], [7.283, 4.831, 9.503], [4.875, 9.589, 4.09], [0.022, 10.518, 6.147], [7.248, 7.46, 9.355], [3.971, 1.78, 2.941], [9.763, 3.264, 5.132], [5.949, 8.861, 6.374], [6.718, 6.254, 7.029], [10.326, 5.943, 2.015], [5.809, 6.809, 4.003], [5.296, 8.978, 1.427], [8.468, 6.444, 4.144], [0.464, 7.83, 3.959], [8.233, 1.909, 9.991], [3.418, 6.071, 7.453], [6.464, 10.023, 9.961], [1.809, 2.998, 6.154], [9.528, 9.562, 9.392], [10.062, 3.924, 10.397], [4.348, 4.585, 9.187], [5.405, 1.896, 8.847], [0.786, 5.523, 5.615], [3.011, 2.749, 0.457], [2.825, 0.42, 6.036], [1.612, 4.704, 8.734], [9.33, 4.551, 7.56], [8.5, 8.225, 1.661], [9.953, 6.638, 9.629], [1.947, 7.85, 9.098], [10.46, 2.089, 7.977], [8.968, 2.908, 2.072], [2.001, 5.815, 0.594], [1.002, 8.288, 1.224], [8.968, 7.663, 6.771], [5.012, 6.02, 1.533], [1.204, 2.438, 3.428], [2.77, 2.073, 8.314], [2.368, 8.496, 6.432], [4.662, 7.517, 9.769], [8.037, 1.376, 5.053], [6.575, 0.583, 2.923], [7.7, 5.456, 1.532], [2.12, 4.837, 3.354]], "Sn": [[1.582, 6.61, 2.583], [8.067, 3.638, 0.449], [8.44, 6.21, 8.3], [3.088, 6.224, 9.512], [6.474, 10.571, 4.94], [8.801, 2.432, 6.721], [7.14, 7.434, 5.37], [2.317, 1.166, 10.104], [3.046, 3.971, 7.495]], "Zn": [[2.647, 3.261, 2.267], [6.256, 6.209, 0.059], [9.275, 9.588, 7.411], [9.832, 0.866, 9.679], [10.519, 9.169, 2.508], [8.005, 8.854, 10.422], [4.35, 0.925, 7.492], [2.491, 9.419, 1.844], [8.363, 3.031, 3.821], [4.694, 10.605, 2.404], [10.022, 6.751, 5.264], [0.307, 8.368, 10.004], [3.98, 9.194, 5.66], [1.298, 9.368, 4.996], [5.738, 7.88, 8.072], [4.78, 3.058, 10.323], [6.127, 5.129, 2.859], [5.792, 2.341, 2.596], [5.975, 4.531, 7.932], [7.765, 9.821, 2.415], [2.617, 1.21, 4.23], [2.09, 6.611, 6.274], [10.531, 1.741, 2.122], [9.518, 0.173, 4.613]]}}, "run_times": ["r²SCAN response to a field in our DFT code, 4 runs (98 to 100 atoms): 26 to 33 s each on one H100."]}